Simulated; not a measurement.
{"formula": "NpSe2I12", "space_group": "R-3m", "property": "electric field gradients and quadrupole couplings", "method": {"name": "r²SCAN+rVV10", "program": "dft", "known_error": "In our tests on 74 crystals, none a known magnet or with a U, 83 quadrupole couplings lay typically 10% from the measured ones, but small ones can be far off, and in four salts with nearly degenerate d orbitals Fe's Mössbauer splittings were mostly 1.6 to 3 times too large."}, "notes": ["The gradients are for atoms at rest. Vzz is the tensor's principal value of largest size. A coupling is the size of eQVzz/h, for the isotope's tabulated quadrupole moment Q (Stone, IAEA, INDC(NDS)-0833, 2021). A site's number counts its element's sites in the structure's order.", "Spin–orbit coupling is left out, which can move the gradients at and beside Np and I. In our tests it moved some heavy elements' by next to nothing, and Bi's in Bi₂Se₃ by over half.", "The gradients are those of the magnetic state, whose order, uneven filling of the orbitals or slight distortion can give a site a gradient or an asymmetry that the structure's symmetry forbids. Where it makes a site's atoms differ, the largest is given. An NQR line leaves out the hyperfine field of that order, which would split it.", "The remaining notes are on the crystal's structure and ground state.", "A partly filled 5f shell has several states in r²SCAN, and a calculation can end in one that is up to 0.1 eV per atom above the lowest, with another gap and another ranking of the magnetic orders.", "The ground state's moments on neptunium are the spins alone, without the orbital moments that spin–orbit coupling brings. The real moments on neptunium, and their order, may be quite different, or they may vanish.", "r²SCAN puts the filled 5f levels of neptunium too high and the empty ones too low, so the real gap may be much wider than r²SCAN's, as it was by 1.5 to 2 eV in our tests of three dioxides.", "r²SCAN+rVV10 can choose the wrong magnetic order, or give one to a crystal that really has none."], "caution": "The crystal's structure or ground state is in some doubt; see the notes after the results.", "structure": {"cell": {"a": 13.064, "c": 15.319}, "sites": [["Np", "3a", 0, 0, 0], ["Se", "6c", 0, 0, 0.2913], ["I", "18h", 0.1045, 0.8955, 0.1213], ["I", "18h", 0.104, 0.896, 0.6356]], "relaxed_in": "r²SCAN+rVV10", "starting_structure": "a calculated one, made by putting other elements into a structure from the Materials Project or the Crystallography Open Database and relaxing it with the learned potential PET-OMat"}, "values": {"sites": {"Np": {"Vzz_1e21_V_per_m2": null}, "Se": {"Vzz_1e21_V_per_m2": -19.5, "asymmetry": 0.0}, "I1": {"Vzz_1e21_V_per_m2": 27.2, "asymmetry": 0.69, "Vzz_axis": "towards a neighbouring I", "isotope": "127I", "quadrupole_coupling_size_MHz": 452, "highest_NQR_line_MHz": 126}, "I2": {"Vzz_1e21_V_per_m2": 134, "asymmetry": 0.0, "Vzz_axis": "towards a neighbouring Se", "isotope": "127I", "quadrupole_coupling_size_MHz": 2230, "highest_NQR_line_MHz": 669}}}, "ground_state": {"method": "r²SCAN+rVV10", "program": "dft", "energy_above_hull_meV_per_atom": 49, "magnetic_order": "ferromagnetic", "kind_of_order_is_decided_in_this_method": false}, "notes_on_the_results": {"notes": ["In 10²¹ V/m², Vzz comes out as −14.6 (asymmetry 0.00) at Np. That isn't given as a value, since the f shell may be partly filled, and this calculation can't be relied on for which of its orbitals are filled.", "By Löwdin's projections, I1's p orbital along the axis of Vzz holds 1.59 electrons, and the two across it 1.79 each on average; I2's p orbital along the axis of Vzz holds 1.07 electrons, and the two across it 1.95 each on average. These counts move charge from anions to cations, so they compare only between sites with like neighbours, and to about 0.03 electron. In our tests such counts followed large changes of a gradient, but not always those of about 10%.", "The remaining notes are on the crystal's structure and ground state.", "The crystal's relaxation moved far from the starting structure.", "The magnetic order is undecided, since the lowest states are too close to rank with confidence."]}, "run_times": {"this_property": ["r²SCAN+rVV10 single point with electric field gradients (15 atoms, 4×4×4 k-mesh, spin-polarised): 79 s on 16 vCPUs (Intel Xeon).", "r²SCAN+rVV10 single point (15 atoms, 4×4×4 k-mesh, spin-polarised): 1.8 min on 16 vCPUs (Intel Xeon).", "Together these used 50 vCPU-minutes."]}}